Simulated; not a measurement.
{"formula": "LiIn", "space_group": "Fd-3m", "property": "relaxed structure and ground state", "method": {"name": "RPBE", "program": "dft", "in_general": "The crystal is relaxed with density functional theory in a plane-wave PAW code, using RPBE, a GGA functional, with spin. DFT starts from a learned potential's guess (PET-MAD or PET-OMat) where that lies near the starting structure, and from the starting structure too where the guess goes far. A few collinear magnetic orders are tried wherever a moment survives, and the relaxation keeps the starting symmetry unless such an order lowers it. All this is at 0 K, for perfectly ordered crystals, without zero-point energy, spin–orbit coupling, a Hubbard U or long-range dispersion forces."}, "values": {"volume_Å3_per_atom": 21.43, "density_g_per_cm3": 4.72, "formation_energy_eV_per_atom": -0.246, "band_gap_eV": 0.0, "magnetic_order": "none"}, "structure": {"origin_choice": 2, "cell": {"a": 7}, "sites": [["Li", "8a", 0.125, 0.125, 0.125], ["In", "8b", 0.375, 0.375, 0.375]], "relaxed_in": "RPBE", "starting_structure": "a measured one from the Crystallography Open Database", "before_relaxation": {"space_group": "Fd-3m", "origin_choice": 2, "cell": {"a": 6.786}, "sites": [["Li", "8a", 0.125, 0.125, 0.125], ["In", "8b", 0.375, 0.375, 0.375]]}}, "measured": ["Measured at an unlisted temperature: a = 6.786 Å (Zeitschrift für Physikalische Chemie, Abteilung B: Chemie der Elementarprozesse, Aufbau der Materie 20, 245, 1933; COD 1539527). Cells that old were often given in kX units, and so may be 0.2% too short. The relaxed volume is 9.8% larger."], "notes_on_the_results": {"notes": ["Relaxed LiIn: space group Fd-3m, 4 atoms in the primitive cell, 21.43 Å³ per atom, 4.72 g/cm³", "Neighbours: Li has 4 Li at 3.03 Å and 10 In (4 at 3.03 and 6 at 3.50 Å). In has 10 Li (4 at 3.03 and 6 at 3.50 Å) and 4 In at 3.03 Å.", "Formation energy: −0.246 eV per atom, from bcc Li (space group Im-3m) and tetragonal In (space group I4/mmm).", "Magnetism: no moments survive from a start with parallel spins.", "Band gap (RPBE): none, so it is a metal. Its electrons could fill whole bands, but these overlap the next by at least 0.87 eV. The density of states at the Fermi level, averaged over about 0.1 eV, is 0.23 per eV per atom."]}, "run_times": {"this_calculation": ["RPBE single point, 3 runs (4 atoms): from 1 s (7×7×7 k-mesh, light settings) to 2 s (7×7×7 k-mesh, spin-polarised, light settings) on 4 vCPUs (Intel Xeon), summing to 5 s.", "RPBE relaxation, 2 runs (4 atoms): 5 s (8×8×8 k-mesh, 5 steps) and 11 s (14×14×14 k-mesh, 3 steps) on 4 vCPUs (Intel Xeon).", "RPBE single point with band energies (4 atoms, 8×8×8 k-mesh, bands at 96 k-points): 3 s on 4 vCPUs (Intel Xeon).", "Together these used 96 vCPU-seconds."]}}